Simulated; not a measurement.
{"title": "SnH₃* → SnH* + H₂(g), at two bonded surface atoms (Si–SnH₃ and Si–H) on otherwise H-covered Si(110)", "sort": "elimination from an adsorbed fragment", "process": "epitaxy on Si from the vapour, or its doping, pretreatment or contamination", "equation": "SnH₃* → SnH* + H₂(g)", "surface": "H-covered Si(110): unreconstructed. Each dangling bond bears H, except at the reacting site. The site is two bonded surface atoms (Si and Si), of which the first bears SnH₃ and the second H. In the equation, * marks a group on the surface.", "series": [{"series": "elimination from an adsorbed fragment, as the reaction changes (crystal: Si; face: (110); cover of the other sites: H; site: two bonded surface atoms)", "what_changes": "the reaction", "here": "SnH₃* → SnH* + H₂(g), at two bonded surface atoms (Si–SnH₃ and Si–H)"}, {"series": "elimination from an adsorbed fragment, as the face changes (reaction: SnH₃* → SnH* + H₂(g); crystal: Si; cover of the other sites: H)", "what_changes": "the face", "here": "(110), at two bonded surface atoms (Si–SnH₃ and Si–H)"}, {"series": "elimination from an adsorbed fragment, as the crystal changes (reaction: SnH₃* → SnH* + H₂(g); face: (110); cover of the other sites: H; site: two bonded surface atoms)", "what_changes": "the crystal", "here": "Si, at two bonded surface atoms (Si–SnH₃ and Si–H)"}, {"series": "elimination from an adsorbed fragment, as the site's atoms change (reaction: SnH₃* → SnH* + H₂(g); crystal: Si; face: (110); cover of the other sites: H; site: two bonded surface atoms)", "what_changes": "the site's atoms", "here": "at two bonded surface atoms (Si–SnH₃ and Si–H)"}], "method": {"slab": "The slab has 5 atomic layers, and was built at the bulk's r²SCAN+rVV10 lattice constants. Its lowest layer is held, as is the underside's ending of H. The top's reconstruction and cover were chosen, and weren't tested against others. For this record DFT relaxed all but the 24 held atoms of the slab's 87 (SnSi₆₀H₂₆), in a periodic cell of 11.53 by 10.87 Å at 90° (1.25 nm²) that is 25 Å high.", "dft": "Plane-wave PAW DFT in our DFT code, with a cutoff of 510 eV (around which the plane waves fade out), a 2×2 mesh of k-points shifted from Γ by 0.5 and 0.5 of a step, Gaussian smearing of 0.02 eV and a dipole correction. Each gas is one molecule in a box, at the same cutoff. Structures were converged on r²SCAN+rVV10's own forces, to 0.03 eV/Å unless a doubt says otherwise, by our optimiser, in which a learned potential only chooses the next point. Each energy is then a single point with a search for lower electronic states, magnetic ones included. The values in HSE06-D3(BJ), rev-vdW-DF2, RPBE and ωB97M-V are such single points on r²SCAN+rVV10's structures, and not those methods' own minima or saddles. RPBE has no dispersion term, so can put a state that dispersion binds, as it does a large adsorbed molecule, far too high.", "search": "Paths were searched with the potential PET-MAD (PET-MAD-S 1.6, learned from r²SCAN without spin), with D3(BJ) added. From 3 choices of reacting atoms it relaxed 136 poses with the bonds half made, tried to climb from 22 of them to saddles, and drove the bonds from 10 other starts, and found 15 paths, repeats included. 6 of the lowest paths were then tried in DFT. The record gives one that runs downhill from the gas if there is one, and otherwise the lowest, preferring those without side reactions. Each saddle has a negative curvature in DFT, and was followed down on both sides. A lower path, or another reaction altogether, may exist.", "clusters": "A value “on a cluster” is the slab's in ωB97M-V, plus the named method's less ωB97M-V's on H12Si4Sn, which is cut from each structure around the reacting atoms, with H on its 7 cut bonds. A gas is its own cluster. Those runs are our DFT code's, all-electron and scalar-relativistic, with the functionals in x2c-TZVPPall with added diffuse functions, and with no counterpoise correction. CCSD(T) is on restricted Hartree–Fock orbitals, with a frozen core and frozen natural orbitals, in x2c-TZVPPall, and MP2 adds the step to x2c-QZVPPall with diffuse functions, without extrapolating. Whatever the cluster leaves out, such as most of a molecule's binding by dispersion, stays the hybrid's. As a test of the cut, the change from r²SCAN+rVV10 to ωB97M-V in the barrier differs by 0.02 eV between cluster and slab, or 1% of that value.", "zero_point_terms": "They are harmonic, from the vibrations of 5 atoms at and around the reacting bonds, with all the others held. Each is for r²SCAN+rVV10's own states, and needn't suit a method whose value is between others.", "warnings": "The optimiser's points go through the program's interface for dynamics, which can warn of a trajectory's energy whenever the search jumps to an unrelated structure. A real change of electronic state at a given structure shows against its single point, and is then listed as a doubt."}, "known_errors": ["This sort of step hasn't been checked against measurements. Where 17 of our saddles' energies from the gas were set against experiments, mostly for small molecules on silicon and metals, r²SCAN+rVV10 was off by 0.38 eV on average (70% of their mean size), and too low in 16. On the same structures the error was 0.30 eV (55%) in rev-vdW-DF2, 0.28 eV (51%) in RPBE.", "In 94 random steps of this kind, a second search with two to four times the tries found a path more than 0.1 eV lower, or one with no barrier, in 6, where barriers averaged 1.0 eV. Six slower ones hadn't ended, and neither search can find a mechanism that wasn't among its routes.", "On our structures, mostly of non-metals, VASP's single points repeated 133 of r²SCAN+rVV10's barriers to 0.008 eV on average (1% of their mean size), and 159 reaction energies to 0.012 eV (1%). A finer k-mesh moved such values by under 0.01 eV on average (under 1%), and by 0.17 eV at most.", "Energies are electronic ones, extrapolated to no smearing, with no zero-point, thermal or entropy terms and no spin–orbit coupling. They hold for this slab and coverage, and the slab's size wasn't varied for this case."], "doubts": ["Some of these results are doubtful; see the notes after them."], "reacting_bonds": {"site_and_mechanism": "the group's H leaves with one of its own H atoms", "bonds_to_form": ["H86–H85"], "bonds_to_break": ["Sn84–H86", "Sn84–H85"]}, "outcome": "One saddle was found on the path.", "values": [{"quantity": "barrier", "definition": "The energy of the saddle less that of the surface before the step. The path itself starts 0.89 eV above the latter, and no barrier between those two was calculated.", "eV": {"r²SCAN+rVV10": 1.36, "CCSD(T) on a cluster": 1.52, "HSE06-D3(BJ)": 1.41, "rev-vdW-DF2": 1.17, "RPBE": 1.22, "ωB97M-V": 1.59}, "agreement": "The slab's 4 methods with dispersion span 0.42 eV, or 31% of r²SCAN+rVV10's value.", "zero_point_term_to_add_eV": {"r²SCAN+rVV10": -0.08}}, {"quantity": "reverse barrier", "definition": "The energy of the saddle less that of the path's end.", "eV": {"r²SCAN+rVV10": 0.88, "CCSD(T) on a cluster": 1.04, "HSE06-D3(BJ)": 0.99, "rev-vdW-DF2": 0.9, "RPBE": 0.92, "ωB97M-V": 1.04}, "agreement": "The slab's 4 methods with dispersion span 0.16 eV, or 18% of r²SCAN+rVV10's value.", "zero_point_term_to_add_eV": {"r²SCAN+rVV10": -0.04}}, {"quantity": "reaction energy", "definition": "The energy of the products apart less that of the surface before the step. It's negative where the step releases energy. The surface after was relaxed from this path's end, and may not be in its lowest form.", "eV": {"r²SCAN+rVV10": 0.58, "CCSD(T) on a cluster": 0.58, "HSE06-D3(BJ)": 0.55, "rev-vdW-DF2": 0.34, "RPBE": 0.28, "ωB97M-V": 0.69}, "agreement": "The slab's 4 methods with dispersion agree on the sign, and span 0.35 eV, or 60% of r²SCAN+rVV10's value. RPBE, without dispersion, has the same sign as r²SCAN+rVV10.", "zero_point_term_to_add_eV": {"r²SCAN+rVV10": -0.11}}, {"quantity": "reaction energy before anything leaves", "definition": "The energy of the path's end less that of the surface before the step.", "eV": {"r²SCAN+rVV10": 0.48, "CCSD(T) on a cluster": 0.48, "HSE06-D3(BJ)": 0.42, "rev-vdW-DF2": 0.26, "RPBE": 0.3, "ωB97M-V": 0.55}, "agreement": "The slab's 4 methods with dispersion agree on the sign, and span 0.29 eV, or 60% of r²SCAN+rVV10's value. RPBE, without dispersion, has the same sign as r²SCAN+rVV10.", "zero_point_term_to_add_eV": {"r²SCAN+rVV10": -0.05}}, {"quantity": "desorption energy of what leaves", "definition": "The energy of the products apart less that of the path's end. It includes the surface's relaxation afterwards, and no barrier to it was searched for.", "eV": {"r²SCAN+rVV10": 0.1, "CCSD(T) on a cluster": 0.11, "HSE06-D3(BJ)": 0.13, "rev-vdW-DF2": 0.08, "RPBE": -0.02, "ωB97M-V": 0.15}, "agreement": "The slab's 4 methods with dispersion agree on the sign, and span 0.07 eV.", "zero_point_term_to_add_eV": {"r²SCAN+rVV10": -0.07}}], "rate_constants": {"about": "log₁₀ of rates in s⁻¹ over one saddle at one site, by harmonic transition-state theory. Each takes its method's energies, and r²SCAN+rVV10's quantum vibrations of the atoms that the zero-point terms cover, with those under 50 cm⁻¹ raised to that. The spread is that of the methods with dispersion. It isn't the whole error, since tunnelling, other paths, anharmonic motion and the other atoms' entropy are left out. None is given where a barrier is too low for the theory, or from a molecule that the method binds by under 3kT. They haven't been checked against measurements, and aren't rates of growth or etching.", "tables": [{"of": "From the surface before the step over the saddle.", "rates": [{"celsius": 400, "log10_per_second": {"r²SCAN+rVV10": 3.6, "CCSD(T) on a cluster": 2.4, "HSE06-D3(BJ)": 3.2, "rev-vdW-DF2": 5.1, "RPBE": 4.7, "ωB97M-V": 1.9}, "spread_in_decades": 3.2}, {"celsius": 600, "log10_per_second": {"r²SCAN+rVV10": 5.9, "CCSD(T) on a cluster": 5.0, "HSE06-D3(BJ)": 5.6, "rev-vdW-DF2": 7.0, "RPBE": 6.7, "ωB97M-V": 4.5}, "spread_in_decades": 2.5}, {"celsius": 800, "log10_per_second": {"r²SCAN+rVV10": 7.3, "CCSD(T) on a cluster": 6.5, "HSE06-D3(BJ)": 7.0, "rev-vdW-DF2": 8.2, "RPBE": 7.9, "ωB97M-V": 6.2}, "spread_in_decades": 2.0}, {"celsius": 1000, "log10_per_second": {"r²SCAN+rVV10": 8.3, "CCSD(T) on a cluster": 7.6, "HSE06-D3(BJ)": 8.1, "rev-vdW-DF2": 9.0, "RPBE": 8.8, "ωB97M-V": 7.3}, "spread_in_decades": 1.7}]}]}, "states": {"about": "All of these are r²SCAN+rVV10's, unless a key names another method. An atom's number is its place in the cell, and a bonded neighbour is any atom within about 1.3 times the sum of the covalent radii, which at a saddle can be a mere contact. Energies count from the surface before the step, with any arriving gas far away. An imaginary wavenumber is from DFT's curvature along a direction that the optimiser's model gave, so its size is a lower limit. Stiff vibrations are the harmonic ones above 1300 cm⁻¹, of the atoms around the reacting bonds alone. Bader's charges are left out where their basins were doubtful, and on a slab with covalent bonds between like atoms, where their signs can mislead. Löwdin's are on another scale, and are too positive by the electrons that their orbitals miss, as their mean shows. A slab's gap and edges are those of the whole thin slab at its k-points, surface states and underside included, so they aren't the material's own. Those points omit Γ, so they can overstate even the slab's gap, and serve only to compare states. Where a molecule has no bound empty level, its LUMO is a state of its box. The dipole is the whole cell's, and is positive where its positive end is on top.", "in_order": [{"state": "the surface before the step", "is": "a minimum", "energy_eV": 0.0, "lengths_Å": {"H86–H85": 2.77, "Sn84–H86": 1.72, "Sn84–H85": 1.71}, "stiff_vibrations_per_cm": [1895, 1901, 1931], "bonded_neighbours_Å": {"Sn84": "H85 1.71, H86 1.72, H87 1.72, Si5 2.59", "H85": "Sn84 1.71", "H86": "Sn84 1.72"}, "loewdin_charges_e": {"Sn84": 0.47, "H85": -0.1, "H86": -0.09, "mean of all atoms": 0.04}, "gap_eV": {"r²SCAN+rVV10": 2.05, "HSE06-D3(BJ)": 2.49}, "band_edges_from_the_vacuum_eV": {"r²SCAN+rVV10": {"highest_filled": -5.35, "lowest_empty": -3.3}, "HSE06-D3(BJ)": {"highest_filled": -5.59, "lowest_empty": -3.1}}, "dipole_e_Å": -0.04}, {"state": "the path's start", "is": "a minimum", "energy_eV": 0.89, "lengths_Å": {"H86–H85": 2.38, "Sn84–H86": 1.78, "Sn84–H85": 2.1}, "other_bonds_since_the_reactants": "Si5–H85 formed, and Si5–Sn84 parted"}, {"state": "the saddle", "is": "a saddle", "energy_eV": 1.36, "lengths_Å": {"H86–H85": 1.15, "Sn84–H86": 1.87, "Sn84–H85": 1.97}, "angles_deg": {"Sn84–H86–H85": 77, "Sn84–H85–H86": 68}, "imaginary_wavenumber_per_cm": 1110, "stiff_vibrations_per_cm": [1389, 1545, 1698], "bonded_neighbours_Å": {"Sn84": "H87 1.78, H86 1.87, H85 1.97, Si5 2.87", "H85": "Si5 1.84, Sn84 1.97", "H86": "Sn84 1.87"}, "loewdin_charges_e": {"Sn84": 0.26, "H85": 0.07, "H86": -0.06, "mean of all atoms": 0.04}, "gap_eV": {"r²SCAN+rVV10": 2.02, "HSE06-D3(BJ)": 2.46}, "dipole_e_Å": 0.05, "other_bonds_since_the_reactants": "Si5–H85 formed"}, {"state": "the path's end", "is": "a minimum", "energy_eV": 0.48, "lengths_Å": {"H86–H85": 0.75, "Sn84–H86": 2.78, "Sn84–H85": 2.7}, "stiff_vibrations_per_cm": [1702, 4296], "bonded_neighbours_Å": {"Sn84": "H87 1.78, Si5 2.70", "H85": "H86 0.75", "H86": "H85 0.75"}, "loewdin_charges_e": {"Sn84": 0.24, "H85": 0.05, "H86": 0.06, "mean of all atoms": 0.04}, "gap_eV": {"r²SCAN+rVV10": 1.86, "HSE06-D3(BJ)": 2.3}, "dipole_e_Å": 0.07}, {"state": "the surface after the step", "is": "a minimum", "stiff_vibrations_per_cm": [1697], "bonded_neighbours_Å": {"Sn84": "H87 1.78, Si5 2.71"}, "loewdin_charges_e": {"Sn84": 0.25, "mean of all atoms": 0.04}, "gap_eV": {"r²SCAN+rVV10": 1.72, "HSE06-D3(BJ)": 2.17}, "band_edges_from_the_vacuum_eV": {"r²SCAN+rVV10": {"highest_filled": -5.23, "lowest_empty": -3.51}, "HSE06-D3(BJ)": {"highest_filled": -5.44, "lowest_empty": -3.27}}, "dipole_e_Å": 0.01}, {"state": "the leaving gas", "is": "a molecule of H₂", "lengths_Å": {"H86–H85": 0.74}, "stiff_vibrations_per_cm": [4430], "bonded_neighbours_Å": {"H85": "H86 0.74", "H86": "H85 0.74"}, "loewdin_charges_e": {"H85": 0.04, "H86": 0.04, "mean of all atoms": 0.04}, "homo_lumo_gap_eV": {"r²SCAN+rVV10": 10.91, "HSE06-D3(BJ)": 11.48}}]}, "structures": {"about": "Positions in Å of the reacting groups and the atoms that hold them, with the vacuum along +z. The slab is periodic in its plane, so two bonded atoms may be printed a cell apart. The minima and saddles are r²SCAN+rVV10's.", "the path's start": "Si5 5.77 2.68 14.81; Sn84 5.16 3.37 17.89; H85 5.84 3.73 15.94; H86 6.05 4.90 17.99; H87 6.67 2.44 18.01", "the saddle": "Si5 5.76 2.71 14.92; Sn84 5.13 3.42 17.63; H85 6.23 4.03 16.12; H86 6.35 4.71 17.04; H87 6.56 2.42 17.98", "the path's end": "Si5 5.71 2.81 14.96; Sn84 5.39 4.40 17.12; H85 5.73 1.92 18.14; H86 6.30 2.20 18.54; H87 3.85 3.58 17.42"}, "notes_on_the_results": {"doubts": ["As relaxed, the path's start differs from the surface as it was built and described: it has gained 1 Si–H bond.", "The path's start lies 0.89 eV above the surface before the step. No path up to it was converged, so a higher saddle may lie there."]}, "run_times": ["relaxations with the learned potential PET-MAD and D3(BJ) (87 atoms): 25 s on 8 vCPUs (AMD EPYC).", "search for the step's paths with the learned potential PET-MAD and D3(BJ) (87 atoms): 1,805 s on 16 vCPUs (AMD EPYC).", "r²SCAN+rVV10 relaxation in our DFT code, with the learned potential PET-MAD choosing the steps, 2 runs (85 to 87 atoms): 56 s each on 16 vCPUs (AMD EPYC, Intel Xeon).", "r²SCAN+rVV10 single point in our DFT code, with a search for lower electronic states, 6 runs (85 to 87 atoms): 69 to 122 s each on 16 vCPUs (AMD EPYC, Intel Xeon).", "r²SCAN+rVV10 search for saddles and their ends in our DFT code, with the learned potential PET-MAD choosing the steps (87 atoms): 889 s on 16 vCPUs (Intel Xeon).", "r²SCAN+rVV10 relaxation of a molecule in our DFT code, with the learned potential PET-MAD choosing the steps (2 atoms): 53 s on 8 vCPUs (Intel Xeon).", "r²SCAN+rVV10 single point of a molecule in our DFT code, with a search for lower electronic states (2 atoms): 27 s on 8 vCPUs (AMD EPYC).", "rev-vdW-DF2 single point of a molecule in our DFT code, with a search for lower electronic states (2 atoms): 16 s on 8 vCPUs (AMD EPYC).", "RPBE single point of a molecule in our DFT code, with a search for lower electronic states (2 atoms): 35 s on 8 vCPUs (Intel Xeon).", "HSE06-D3(BJ) single point of a molecule in our DFT code, with a search for lower electronic states (2 atoms): 16 s on 8 vCPUs (AMD EPYC).", "ωB97M-V single point of a molecule in our DFT code, with a search for lower electronic states (2 atoms): 44 s on 8 vCPUs (AMD EPYC).", "rev-vdW-DF2 single point in our DFT code, with a search for lower electronic states (87 atoms): 69 s on 16 vCPUs (AMD EPYC).", "RPBE single point in our DFT code, with a search for lower electronic states (87 atoms): 41 s on 16 vCPUs (AMD EPYC).", "HSE06-D3(BJ) single point in our DFT code, with a search for lower electronic states (87 atoms): 19 s on one H200.", "ωB97M-V single point in our DFT code, with a search for lower electronic states (87 atoms): 42 s on one H200.", "rev-vdW-DF2 single points on 3 structures in our DFT code, with a search for lower electronic states (87 atoms): 208 s on 16 vCPUs (AMD EPYC).", "RPBE single points on 3 structures in our DFT code, with a search for lower electronic states (87 atoms): 122 s on 16 vCPUs (AMD EPYC).", "HSE06-D3(BJ) single points on 3 structures in our DFT code, with a search for lower electronic states (87 atoms): 37 s on one H200.", "ωB97M-V single points on 3 structures in our DFT code, with a search for lower electronic states (87 atoms): 122 s on one H200.", "r²SCAN+rVV10 force constants by finite differences in our DFT code, 4 runs (85 to 87 atoms): 174 to 306 s each on 16 vCPUs (AMD EPYC).", "r²SCAN+rVV10 force constants by finite differences in our DFT code (2 atoms): 34 s on 8 vCPUs (Intel Xeon).", "single points of a molecule or a capped cluster in HSE06-D3(BJ), ωB97M-V, r²SCAN+rVV10, in a triple-zeta basis, in our DFT code, 5 runs (2 to 17 atoms): 5 to 15 s each on 8 vCPUs (AMD EPYC).", "CCSD(T) of a molecule or a capped cluster in a triple-zeta basis, with MP2 in a quadruple-zeta one, in our DFT code, 4 runs (15 to 17 atoms): 67 to 82 s each on 16 vCPUs (AMD EPYC, Intel Xeon).", "CCSD(T) of a molecule or a capped cluster in a triple-zeta basis, with MP2 in a quadruple-zeta one, in our DFT code (2 atoms): 5 s on 8 vCPUs (AMD EPYC)."]}